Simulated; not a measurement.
{"property": "capture of carriers at a defect's level", "host": "α-quartz SiO₂", "formula": "SiO2", "space_group": "P3_221", "defect": "C on a site of Si next to an interstitial Li", "symbol": "C_Si–Li_i", "level": "(+1/0)", "series": ["Capture at the levels of C_Si–Li_i in α-quartz SiO₂", "Capture at the (+1/0) level of C_Si in α-quartz SiO₂, alone and with a neighbouring defect", "Capture at the (+1/0) level of Li_i in α-quartz SiO₂, alone and with a neighbouring defect"], "method": "Every value is calculated by DFT, and not measured, in our plane-wave PAW DFT code. Each is under its method's name: the screened hybrid HSE06; DD-r²SCAN, which is r²SCAN with a share of 1/ε∞ = 0.417 of unscreened exact exchange; the middle-range hybrid HISS; or plain r²SCAN, whose gap is too narrow. The cell has 144 sites, on r²SCAN's lattice, with one mean-value k-point and smooth cutoffs centred on 510 eV (HSE06 and HISS) and 540 eV (DD-r²SCAN and r²SCAN). Each charge's start came from a search of many sites, shapes and spins in r²SCAN and HSE06, on an earlier build. HSE06 relaxed those starts. To find two states that a downhill path joins, one charge's structure is then given the other charge and relaxed. Each method relaxed both states at those spins, and followed each along the line through the minima, with closed shells kept unpolarised. Lower electronic states were searched for at both minima's structures, and not at the other points. The points take a looser SCF tolerance than the default, which moved a test's energy by under 0.2 meV. Where the carrier leaves its orbital on the defect, the difference of the two curves is extended as a straight line. Levels have Kumagai and Oba's correction (Phys. Rev. B 89, 195205), and count from that method's own band edges. The ions beyond the cell are added, as a second vibration that a point charge displaces, to the relaxation energies, Huang–Rhys factors, light, barriers and cross-sections. Cross-sections follow Alkauskas, Yan and Van de Walle (Phys. Rev. B 90, 075202), on each method's anharmonic curves. All take HSE06's electron–phonon coupling with the bands within 26 meV of the edge, uncorrected for the cell's charge, and a point charge's Sommerfeld factor at HSE06's harmonic mean mass. That analysis is by our own code. There is no spin–orbit coupling, dispersion term, vibrational entropy or narrowing of the gap by vibrations.", "lab_check": {"result": "This kind missed most of the marks that were set before it was compared with measurements. Only its levels passed. The figures are HSE06's, mostly for Si, Ge and GaN, and no gate oxide or silicon nitride was checked.", "levels": "Passed in HSE06 and DD-r²SCAN, and missed in the other two. 55 of 57 were found, and missed by 0.13 eV on average (10% of the gap), and by up to 0.67. DD-r²SCAN's missed by 0.13, HISS's by 0.18 and r²SCAN's by 0.28. Differences within a host missed by 0.14 eV, which is 90% of their mean size, though those over 0.2 eV had the right sign in 93% of pairs. The only three in oxides (Ga₂O₃ and ZnO) were all about 0.4 eV too shallow (34 to 71% of their depth). HSE06's gaps of GaN and AlN are 8% too narrow, and the other hybrids' 5 to 16% too wide. Oxides' gaps may be further off.", "relaxation_energies": "Missed. 20 were too large by 0.17 eV on average (53% of the measured mean), as an offset and not a factor, and the other hybrids' were larger still. In GaN about 0.07 eV of that comes from how the measured ones are defined. Changes within a host were good to 28%, and those over 0.1 eV had the right sign in 96% of pairs. Ten phonon energies were 37% too low, largely as they leave out the ions beyond the cell.", "light": "Missed. All 16 energies were too low, by 0.45 eV on average (17%; DD-r²SCAN's missed by 12% and HISS's by 11%) and by up to 1.3 in ZnO, though changes over 0.2 eV within a host all had the right sign. Ten widths in GaN were within 11% on average, but their order was unreliable.", "cross_sections": "Missed badly. 30 of 44 got a value. The 16 that release under three times their relaxation energy were off by a median factor of 10, and by up to 10⁵. The other 14 were off by a median factor of about 6,000, and by up to 10¹⁰ or more, nearly all too low, as were all 7 at attractive centres.", "barriers": "Missed. The cross-sections' own had a value for only 11, which missed by 0.02 eV on average, or as much as their size. Of the 16 classical barriers on the curves, 8 were under 0.1 eV, and the rest were 0.12 to 2.3 eV. So a high barrier or a small cross-section here doesn't show that the real capture is slow."}, "known_error": "A random sample, of 69 levels of 25 defects, was repeated in HSE06 in a cell about twice as large, at one k-point. In gaps over 2 eV the levels moved by 0.3% of the gap on average, the relaxation energies by 1.5% of their mean and the barriers by 5% of theirs. In narrower gaps those were 1.3%, 7% and 27%, the last mostly in a few cases. Cross-sections typically moved under twofold, but at worst by over 10⁵ (in Ge). By the later, fuller set of those repeats, about one in nine distances between the minima, and one in seven Huang–Rhys factors, moved by 10% or more. Searching 26 crossings in all coordinates changed their barriers by about 20% of their mean, and lowered 5 by over 0.1 eV. In a small cell, VASP's HSE06 repeated 172 sums of the two relaxation energies to 0.3% of their mean in the wider gaps, and to 0.5% in the narrower. In one more it ended in another electronic state, and was 55% higher. A barrier that rests on an extended curve is rough. Searching 61 defects again, with three times the random moves, found a lower state at 7 of their 183 stable charges (4%).", "definitions": "Q is the mass-weighted distance along the straight line from the higher charge's minimum (x = 0) to the lower's (x = 1). A charge's relaxation energy is its energy at the other's structure above its own minimum. Its phonon energy is from the cell's curvature along Q about that minimum, and its Huang–Rhys factor counts the phonons in its relaxation. A barrier on the curves is the least classical energy at which the two states meet, with the carrier at its band's edge. Tunnelling or a crossing off the line can make a real activation energy far lower, and a repulsive centre's field adds to it. Marcus's is (released − λ)²/4λ, for the mean relaxation energy λ, where the two are within twofold. A capture is inverted if it releases more than the final charge's relaxation energy. Light's energies are vertical ones, between the level and that band's edge. They're given where they lie in the gap and both charges keep the carrier on the defect, and don't show that it glows. A width is at half height, for a Gaussian. It takes one vibration along the line for all those in the cell, and so is narrower than they would give wherever soft and stiff ones both take part. A cross-section is for direct capture by many phonons alone, into one final structure, and is the coefficient over √(3kT/m), with the density-of-states mass. It leaves out capture through excited or hydrogen-like states, other vibrations, Auger capture and light, so a real one can be far larger. The carrier is taken to be in its band, though many oxides trap holes by themselves. A host's atom between the sites, with an empty site beside it, has sometimes just swung aside by about 1 Å, with its bonds whole. A small v is a vacancy.", "notes_with_values_in_HSE06_unless_they_name_another_method": ["Some of these results are doubtful; see the notes after them."], "band_gap_eV": {"HSE06": 7.82, "DD-r²SCAN": 10.58, "HISS": 8.97, "r²SCAN": 6.61}, "level_above_valence_band_eV": {"HSE06": 5.68, "DD-r²SCAN": 7.22, "HISS": 6.39, "r²SCAN": 4.61}, "distance_between_the_minima_u½Å": {"HSE06": 6.88, "DD-r²SCAN": 7.17, "HISS": 6.99, "r²SCAN": 6.75}, "longest_move_of_an_atom_Å": {"HSE06": 0.96, "DD-r²SCAN": 0.97, "HISS": 0.96, "r²SCAN": 0.97}, "part_of_each_relaxation_energy_from_ions_beyond_the_cell_eV": 0.33, "states": [{"charge": 1, "net_spin_μB": 0, "structure_in_HSE06": "One Li lies between the sites, with 4 O at 1.92 to 2.01 Å and 1 C at 2.49 Å. One C lies on a 4-fold site of Si, with 4 O at 1.36 to 1.42 Å. Those two atoms are 2.49 Å apart.", "relaxation_energy_eV": {"HSE06": 3.46, "DD-r²SCAN": 3.69, "HISS": 3.67, "r²SCAN": 3.22}, "phonon_energy_meV": {"HSE06": 81, "DD-r²SCAN": 82, "HISS": 83, "r²SCAN": 77}, "Huang_Rhys_factor": {"HSE06": 42.0, "DD-r²SCAN": 44.0, "HISS": 43.0, "r²SCAN": 40.0}}, {"charge": 0, "net_spin_μB": 1, "structure_in_HSE06": "One Li lies between the sites, with 4 O at 1.70 to 2.26 Å. One C lies between the sites, with 3 O at 1.32 to 1.40 Å. A 4-fold site of Si is empty, 2.06 Å from the Li and 1.04 Å from the C. Those two atoms are 2.87 Å apart.", "relaxation_is_a_rough_one_from_an_extended_curve_in": "HSE06, DD-r²SCAN, HISS and r²SCAN", "relaxation_energy_eV": {"HSE06": 3.52, "DD-r²SCAN": 4.87, "HISS": 4.5, "r²SCAN": 3.35}, "phonon_energy_meV": {"HSE06": 37, "DD-r²SCAN": 37, "HISS": 37, "r²SCAN": 38}, "Huang_Rhys_factor": {"HSE06": 88.0, "DD-r²SCAN": 120.0, "HISS": 110.0, "r²SCAN": 83.0}}], "electron_capture": {"reaction": "C_Si–Li_i(+1) + e⁻ → C_Si–Li_i(0)", "centre": "attractive", "energy_released_eV": {"HSE06": 2.15, "DD-r²SCAN": 3.36, "HISS": 2.59, "r²SCAN": 2.0}, "barrier_rests_on_an_extended_curve_in": "HSE06, DD-r²SCAN, HISS and r²SCAN", "barrier_on_the_curves_eV": {"HSE06": "0.2 to 0.4, by where the extension begins", "DD-r²SCAN": "0.1 to 0.3, by where the extension begins", "HISS": "0.2 to 0.5, by where the extension begins"}, "Marcus's_barrier_eV": {"HSE06": 0.13, "DD-r²SCAN": 0.05, "HISS": 0.14, "r²SCAN": 0.13}, "absorbed_light_that_frees_the_carrier_eV": {"HSE06": 5.61, "DD-r²SCAN": 7.05, "HISS": 6.26, "r²SCAN": 5.22}, "doubts_on_the_cross_section": "The coupling along the line is very weak, as it is where symmetry forbids it, so other vibrations, or a band just past the edge, may carry the capture. An attractive centre often captures much faster through its hydrogen-like states.", "direct_multiphonon_cross_section_at_300_K_cm²": {"r²SCAN": 2.4e-22}, "in_HSE06": {"coupling_eV_per_u½Å": 0.0003, "coupling_taken_at": "C_Si–Li_i(0)", "Sommerfeld_factor_at_300_K": 25.0}}, "hole_capture": {"reaction": "C_Si–Li_i(0) + h⁺ → C_Si–Li_i(+1)", "centre": "neutral", "energy_released_eV": {"HSE06": 5.68, "DD-r²SCAN": 7.22, "HISS": 6.39, "r²SCAN": 4.61}, "Marcus's_barrier_eV": {"HSE06": 0.34, "DD-r²SCAN": 0.51, "HISS": 0.32, "r²SCAN": 0.13}, "emitted_light_eV": {"HSE06": 2.22, "DD-r²SCAN": 3.53, "HISS": 2.71, "r²SCAN": 1.38}, "its_width_at_0_K_eV": {"HSE06": 0.73, "DD-r²SCAN": 0.77, "HISS": 0.76, "r²SCAN": 0.68}, "doubts_on_the_cross_section": "In r²SCAN the curves cross close to the minimum at which the coupling was taken, where a coupling that is linear in the move vanishes, so the cross-section may be off tenfold or more, mostly by being too small.", "direct_multiphonon_cross_section_at_300_K_cm²": {"HSE06": 5.9e-23, "DD-r²SCAN": "under 1e-24", "HISS": "under 1e-24", "r²SCAN": 1.2e-19}, "in_HSE06": {"coupling_eV_per_u½Å": 0.012, "coupling_taken_at": "C_Si–Li_i(0)", "Sommerfeld_factor_at_300_K": 1.0, "coefficient_at_300_K_cm³_per_s": 3.4e-16, "cross_section_cm²": {"150 K": 1.2e-23, "450 K": 3.9e-22}, "its_activation_energy_near_300_K_eV": 0.1}}, "agreement_between_methods": {"the_level_lies": {"in the gap's upper half": "HSE06, DD-r²SCAN, HISS and r²SCAN"}, "the_electron's_capture_is": {"not inverted": "HSE06, DD-r²SCAN, HISS and r²SCAN"}, "the_hole's_capture_is": {"inverted": "HSE06, DD-r²SCAN, HISS and r²SCAN"}, "range_of_λ_among_the_hybrids_as_percent_of_its_mean": 20}, "atoms_in_HSE06": {"orbital_that_takes_the_carrier": "By Löwdin's projections at x = 0.44 and one k-point, which can make like atoms differ, it has 57% on C1 (mostly p), 9% on O1 (mostly p), 8% on O2 (mostly p) and 8% on O4 (mostly p), and 0% on the half of the atoms that is furthest from the defect.", "bonds_and_near_distances_that_change_most_Å_from_+1_to_0": ["O4–C1 1.423 → 2.944", "O5–Li1 2.010 → 2.260", "O4–Li1 1.921 → 1.699", "O6–Li1 2.011 → 2.180", "Si1–O4 1.672 → 1.546", "O3–Li1 1.921 → 1.978"], "columns": "atom | place at x = 0, in Å from the defect's middle | move to x = 1, in Å | moments at x = 0 and 1, in μB | Bader charges likewise", "nearest_atoms": ["Li1 | 0.62 -1.08 0.00 | -0.13 0.27 0.02 | 0.00 0.01 | 0.91 0.90", "C1 | -0.62 1.08 0.00 | -0.83 0.18 0.45 | 0.00 0.56 | 2.30 1.80", "O1 | -0.56 2.00 0.99 | -0.08 0.07 0.11 | 0.00 0.12 | -1.43 -1.47", "O2 | -1.45 1.48 -0.99 | -0.17 0.04 0.13 | 0.00 0.11 | -1.43 -1.41", "O3 | -0.99 -0.19 0.54 | -0.22 0.09 0.17 | 0.00 0.09 | -1.42 -1.43", "O4 | 0.66 0.77 -0.54 | 0.57 -0.17 -0.04 | 0.00 0.00 | -1.42 -1.65", "O5 | 1.97 -2.12 1.06 | 0.02 0.01 0.04 | 0.00 0.00 | -1.69 -1.69", "O6 | 0.85 -2.77 -1.06 | -0.05 0.06 0.04 | 0.00 0.00 | -1.69 -1.69", "Si1 | 1.74 1.25 -1.72 | 0.27 -0.06 -0.05 | 0.00 0.00 | 3.35 3.32", "O7 | 3.14 1.47 -0.99 | 0.42 0.01 -0.34 | 0.00 0.00 | -1.67 -1.68"]}, "curves_in_HSE06": {"columns": "x | Q in u½Å | the cell's energy in eV above its own minimum, of C_Si–Li_i(+1) | of C_Si–Li_i(0). Brackets mark a point that the curve leaves out, as one charge's electrons are changing their state there or before it, and a dash one that wasn't obtained.", "points": ["-0.22 | -1.50 | 2.678 | (4.640)", "-0.13 | -0.87 | 0.614 | (2.593)", "-0.10 | -0.72 | 0.387 | (2.368)", "0.00 | 0.00 | 0.000 | (1.989)", "0.11 | 0.76 | 0.196 | (2.180)", "0.22 | 1.53 | 0.537 | (2.251)", "0.33 | 2.29 | 0.851 | 1.722", "0.44 | 3.06 | 1.109 | 1.311", "0.56 | 3.82 | 1.340 | 0.979", "0.67 | 4.59 | 1.603 | 0.653", "0.78 | 5.35 | 1.961 | 0.337", "0.89 | 6.12 | 2.462 | 0.094", "1.00 | 6.88 | 3.129 | 0.000", "1.14 | 7.84 | 4.200 | 0.171", "1.26 | 8.66 | 5.313 | 0.609", "1.39 | 9.55 | 6.696 | 1.396", "1.53 | 10.52 | 8.342 | 2.583"]}, "host_crystal": {"primitive_cell_Å": ["4.9192 0.0000 0.0000", "-2.4596 4.2602 0.0000", "0.0000 0.0000 5.4160"], "supercell_matrix": [[-2, 1, 0], [-2, -3, 0], [2, 1, 2]], "nearest_image_Å": 13, "means_over_directions_in_r²SCAN": {"optical_permittivity": 2.4, "static_permittivity": 4.5, "mean_longitudinal_optical_phonon_meV": 124}, "masses_of_one_band_and_valley_in_HSE06": {"electron": {"density_of_states": 0.49, "harmonic_mean": 0.49}, "hole": {"density_of_states": 4.2, "harmonic_mean": 3.0}}}, "notes_on_the_results": {"notes_with_values_in_HSE06_unless_they_name_another_method": ["This C_Si–Li_i(+1) lies 0.04 eV above the lowest that was found at that charge. The level between the two charges' lowest states is at 5.72 eV from the valence band's edge.", "In C_Si–Li_i(0), C has left its site.", "In HSE06, DD-r²SCAN, HISS and r²SCAN an atom moves by over 0.6 Å, so one straight vibration describes the change only roughly.", "A level that involves a strongly relaxed state can depend on the cell. "]}, "run_times": ["HSE06 relaxation and search for lower electronic states in our DFT code, 3 runs (145 atoms): 18 to 31 s each on one H100.", "HSE06 in our DFT code: both charges' relaxations, the points of both curves, and the searches for lower electronic states (145 atoms): 179 s on one H100.", "HSE06 relaxation of the perfect supercell, and band edges in the primitive cell, in our DFT code (144 atoms): 15 s on one H200.", "HSE06 electron–phonon couplings with the band edges in our DFT code (145 atoms): 86 s on one H100.", "DD-r²SCAN in our DFT code: both charges' relaxations, the points of both curves, and the searches for lower electronic states (145 atoms): 220 s on one H100.", "DD-r²SCAN relaxation of the perfect supercell, and band edges in the primitive cell, in our DFT code (144 atoms): 14 s on one H200.", "HISS in our DFT code: both charges' relaxations, the points of both curves, and the searches for lower electronic states (145 atoms): 289 s on one H100.", "HISS relaxation of the perfect supercell, and band edges in the primitive cell, in our DFT code (144 atoms): 24 s on one H200.", "r²SCAN in our DFT code: both charges' relaxations, the points of both curves, and the searches for lower electronic states (145 atoms): 772 s on 32 vCPUs (Intel Xeon 6975P-C).", "r²SCAN relaxation of the perfect supercell, and band edges in the primitive cell, in our DFT code (144 atoms): 10 s on 32 vCPUs (AMD EPYC)."]}